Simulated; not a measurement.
{"fragment": "CH3CH(CH3)OH", "formula": "C3H8O", "covered_by": "Cl*, 8 in the cell, or 7.8 a nm²", "face": "Ir(111)", "about": "Part of a network of reactions for the thermal atomic layer deposition of Ir on itself. The slab was cut from the crystal at rev-vdW-DF2's lattice (a = 3.859 Å), and is 11.1 Å thick, with its lowest 67% of atoms held. In rev-vdW-DF2's tests of this slab with Cl, CO and an adatom, a finer k-mesh than the energies' moved an energy of adsorption by up to 0.02 eV (1.0%), a wider cell (where the site was the same) by 0.05 eV (2.3%), and more held layers by 0.06 eV (2.9%), where the percentages are of those energies' mean size.", "method": "Plane-wave PAW DFT in our DFT code. rev-vdW-DF2 made the structures and vibrations, from starts that learned potentials proposed, and r²SCAN+rVV10, optB88-vdW and RPBE are single points on those structures. optB88-vdW is close kin to rev-vdW-DF2, so their agreement shows little. RPBE has no dispersion, so it binds large fragments too weakly, to the slab and to each other. A star marks what is adsorbed. Energies are electronic, with no zero-point energy unless they say so. PET-MAD ran with D3 dispersion. The slab is Ir96, with its lowest 64 atoms held, in a cell of 1.03 nm² by 30 Å, with a dipole correction. Its k-mesh is 2×2 shifted for structures and 3×3 shifted for energies, which are extrapolated from a Gaussian smearing of 0.2 eV. Each energy had a search for lower electronic states. rev-vdW-DF2's also tested for a magnet, and the other methods have spin only where it found one. In a bond or a structure the slab's atoms are marked (s) and the layer's (l), and z is from the slab's highest atom under the layer alone. Atoms count as bonded within 1.22 times the sum of their covalent radii plus 0.1 Å, and hollows of different stacking aren't told apart. Wavenumbers are with the slab held still, so by the reduced mass the stretch of a bond to one of its atoms is too low, by up to about half where that atom is much the lighter. The layer is held still too, so the stretch of a heavy atom's bond to one of its light atoms can be several times too low. The layer's copies are spectators, and whatever the equation names is added to them. Every structure has that same count, which stay whole on the slab but are arranged anew, and its energy is taken against the layer alone, as its own search arranged it, which needn't be the lowest way. What is added can squeeze the spectators into the rest of a small cell, which can cost more than on a wide face at this coverage. Only a metal atom that is added, bare or in a complex, may bond to spectators, and not if one of its ligands is their like. Any other bond to one counts as another species, and so as another step. Whether such a layer would form, or last at a process's temperature, isn't tested here.", "the_layer_alone_in_rev-vdW-DF2": {"copies_by_their_bonds": {"Cl to 1 Ir": 4, "Cl to 3 Ir": 4}}, "known_errors": ["Against 9 binding energies of H, O and small molecules on Ru, Rh and Ir, derived from measurements, the mean absolute error was 0.33 eV (29% of the mean size) in rev-vdW-DF2, 0.49 (43%) in r²SCAN+rVV10, 0.33 (29%) in optB88-vdW and 0.29 (25%) in RPBE. In rev-vdW-DF2, all of them were too strong. RPBE's error is mostly that of NH₃ and two alkanes, which it binds too weakly or not at all. In rev-vdW-DF2, 7 differences between them of over 0.2 eV (0.61 on average) were 25% off, and 100% had the right sign. So rev-vdW-DF2 missed our pass mark (0.2 eV and 25%, with differences under 50% off and 85% right in sign). Trends between faces are barely tested. No measured case had a halogen, a precursor or a large ligand, or was on Mo or a compound.", "That check is of clean faces. Among spectators only two values were checked, water's binding among O on Ru and CO's barrier to burning among O on Rh (with 0.44 of a layer, against the measured 0.5), and the mean absolute error was 0.18 eV (20% of the mean size) in rev-vdW-DF2, 0.33 (37%) in r²SCAN+rVV10, 0.18 (21%) in optB88-vdW and 0.27 (30%) in RPBE. These are too few for a pass.", "A lower arrangement may exist. A fragment that is no step's reactant has seldom had such a start.", "Of 161 random states and tops on covered faces, a search twice as long from another seed found one lower by over 0.1 eV for 29 (18%), by 1.12 eV at most, and only a higher one for 25. It found one for 1 of the 2 that had none.", "In 14 random cases with no spin in the narrower cells, VASP's r²SCAN+rVV10 gave the saddles' heights over their two ends within 0.008 eV of this program's on average (1.0% of their mean size), and 0.04 eV at worst."], "search": "The learned potential PET-MAD relaxed 72 starts, and then 32 changes to the lowest. Another learned potential relaxed the lowest again. DFT relaxed 5 of the proposed structures.", "reaction": "CH3CH(CH3)OH(g) → CH3CH(CH3)OH*", "its_energy_eV": {"covered": {"rev-vdW-DF2": -0.5, "r²SCAN+rVV10": -0.72, "optB88-vdW": -0.66, "RPBE": 0.8, "range": "1.52 eV, 227% of their mean size (0.22 eV without RPBE)", "signs": "differ, but only by RPBE's"}, "clean": {"rev-vdW-DF2": -0.86, "r²SCAN+rVV10": -1.09, "optB88-vdW": -0.91, "RPBE": 0.03}}, "rise_from_the_clean_face_eV": {"rev-vdW-DF2": 0.36, "r²SCAN+rVV10": 0.36, "optB88-vdW": 0.26, "RPBE": 0.77, "range": "0.51 eV, 117% of their mean size (0.10 eV without RPBE)", "signs": "agree"}, "in_rev-vdW-DF2": {"bonded": "O to 1 Ir", "bonded_on_the_clean_face": "O to 1 Ir", "bonds_to_the_slab_Å": {"O11–Ir(s)": [2.16]}, "own_bonds_Å": {"C1–C5": 1.52, "C5–C7": 1.52, "C5–O11": 1.47}, "bader_charge_e": 0.12, "bader_charges_e": {"C1": 0.02, "C5": 0.43, "C7": 0.03, "O11": -1.05}, "work_function_eV": {"the_layer_alone": 6.01, "with_it": 5.25}, "wavenumbers_cm-1": "85 102 104 122 152 223 246 314 371 401 479 548 792 884 900 907 1071 1107 1145 1284 1296 1350 1368 1383 1421 1425 1443 1452 2948 2952 2998 3005 3021 3064 3068 3083", "to_the_nearest_spectators_Å": ["H12–Cl(l) 1.96", "H9–Cl(l) 2.56", "H6–Cl(l) 2.60"], "structure_Å": "C1 0.00 0.00 4.06; H2 -0.74 -0.46 3.39; H3 -0.54 0.46 4.90; H4 0.65 -0.79 4.46; C5 0.83 1.06 3.35; H6 0.18 1.84 2.92; C7 1.86 1.67 4.29; H8 1.33 2.20 5.10; H9 2.52 2.37 3.78; H10 2.47 0.88 4.75; O11 1.52 0.48 2.19; H12 1.99 -0.37 2.46; Ir(s) 1.50 0.56 0.03; Cl(l) 2.73 -2.18 2.35; Cl(l) 2.42 4.18 1.97; Cl(l) -0.90 4.01 1.98"}, "run_times": ["a search for a fragment's layers with the learned potential PET-MAD (112 atoms): 2,053 s on 16 vCPUs (AMD EPYC).", "anneals by molecular dynamics, and relaxations with a learned potential, and not DFT (104 atoms): 101 s on one shared H100.", "relaxations with a learned potential, and not DFT, 2 runs (104 to 116 atoms): 1 to 3 s each on one shared H100.", "rev-vdW-DF2 relaxation of a slab in our DFT code, 10 runs (104 to 116 atoms): 65 to 850 s each on 16 vCPUs (AMD EPYC, Intel Xeon).", "rev-vdW-DF2 single point on a slab in our DFT code, with a search for lower electronic states, 4 runs (104 to 116 atoms): 75 to 780 s each on 16 vCPUs (AMD EPYC).", "a search for a fragment's poses with the learned potential PET-MAD (108 atoms): 868 s on 16 vCPUs (AMD EPYC).", "a search for a fragment's poses among spectators with the learned potential PET-MAD (116 atoms): 446 s on 16 vCPUs (AMD EPYC).", "r²SCAN+rVV10 single point on a slab in our DFT code, with a search for lower electronic states, 2 runs (104 to 116 atoms): 285 to 359 s each on 16 vCPUs (AMD EPYC).", "optB88-vdW single point on a slab in our DFT code, with a search for lower electronic states, 2 runs (104 to 116 atoms): 101 to 203 s each on 16 vCPUs (AMD EPYC, Intel Xeon).", "RPBE single point on a slab in our DFT code, with a search for lower electronic states, 2 runs (104 to 116 atoms): 64 to 85 s each on 16 vCPUs (AMD EPYC).", "rev-vdW-DF2 force constants of an adsorbate by finite differences in our DFT code, 2 runs (116 atoms): 1,319 to 2,009 s each on 16 vCPUs (AMD EPYC, Intel Xeon)."]}